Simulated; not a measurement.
{"material": "amorphous SiO₂/largely crystalline HfO₂ with an oxide layer of 50% Gd and 50% La", "family": "dipole layers between amorphous silica and largely crystalline hafnia", "design": {"dopant": "La", "codopant": "Gd", "share": 50}, "added_cations_1e14_per_cm2": {"Gd": 3.63, "La": 3.63}, "method": "Learned potentials made this structure. NEP89 quenched the two films, and PET-MAD relaxed them, and then, with every mass set to 25 u, melted the middle of the stack at 5000 K, held it at 3200 K for 4.5 ps, cooled it to 1400 K in 9 ps and then to 100 K, and relaxed it. r²SCAN in VASP at 420 eV (PAW, Γ point, dipole correction) then relaxed it for up to 12 steps, towards 0.12 eV/Å. Atoms tagged 0 stayed where the potentials put them, and those tagged 2 moved as one body. A threshold shift is the vacuum step of a blank, which is the same stack with a layer of HfO₂, less this stack's. The learned potential is poor for open 4f shells, so it melted Y in place of Gd, and only the DFT relaxation tells the two apart. There Gd is trivalent, with its 4f electrons held in the core, so their levels are left out of the gap. Our DFT code has no PAW file of Eu, Gd or Yb with 4f in the core, so VASP calculated these cells. The undoped ones are our DFT code's.", "check_against_measurements": "This method missed its check: for six elements, differences between mean shifts were 0.32 V off, where 0.25 was allowed and predicting no change gives 0.44. That supports a large change's direction, and not its size. The other quantities are unchecked. Measured with Gd alone, in other stacks: about −0.35 V from a cap of unknown dose, though +0.11 V without the gate's silicon overlayer (Caraveo-Frescas et al., Applied Physics Letters, 2012).", "limits": "There is no silicon channel, gate metal or fixed charge, and the layer was put at the interface by hand. The potentials have no explicit long-range electrostatics. PET-MAD's energies favour large dipoles more than r²SCAN's do, so it probably exaggerates differences between layers. The slab's free faces can set its gap. The melt's height is fixed by an assumed volume for each oxide, which the added thickness mostly repeats.", "note": "This is one small glass. Its step scatters from glass to glass by 0.6 to 1.2 V, depending on the layer, so only the mean of many is a prediction. A state's shares are of its weight inside VASP's PAW spheres, and another division would give other shares.", "zero_of_the_shifts": "The blank only adds HfO₂ to HfO₂, which should shift nothing, yet its vacuum step lies 0.26 ± 0.05 V from that of the stack with no layer, for an unknown cause. So the zero of these shifts is unsure by about that much, and those from the blank were mostly more negative than the measured ones.", "threshold_shift_of_all_cells_V": {"mean": -0.617, "standard_error": 0.077, "cells": 128, "mean_from_the_stack_with_no_layer": -0.352}, "r2SCAN": {"vacuum_step_hafnia_less_silica_eV": -1.164, "slab_gap_eV": 4.144, "highest_filled_state_shares": {"O": 0.89, "Si": 0.0, "Hf": 0.05, "Gd": 0.01, "La": 0.05}, "lowest_empty_state_shares": {"O": 0.15, "Si": 0.0, "Hf": 0.85, "Gd": 0.0, "La": 0.0}, "threshold_shift_V": -0.463, "largest_force_left_eV_per_angstrom": 0.136, "dopants": {"Gd": {"effective_coordination_number": 5.73, "oxygen_bond_angstrom": 2.294, "share_of_its_oxygens_on_Si": 0.27, "share_of_its_oxygens_on_Hf": 0.77}, "La": {"effective_coordination_number": 4.83, "oxygen_bond_angstrom": 2.408, "share_of_its_oxygens_on_Si": 0.57, "share_of_its_oxygens_on_Hf": 0.48}}, "Si_O_Si_bridges": 41, "oxygens_on_one_Si": 14, "O_O_bonds": 0}, "structure_from_the_learned_potentials": {"cell_angstrom": [10.5, 10.5, 30.0], "elements": "O O O Si O Si Si Si O O O O O O Si O Si Si O O O O O O Si O Si O O Si Si Si O Si O O O Si Si O O O O O O O O Si O O O Si O Si O O O O O O Si O Si O Si O Si O Si O Si O O O O O O O Hf O O O O O O Hf Hf Hf O Hf O Hf O O Hf O O O O O O O O O O Hf O O Hf O O O O Hf O Hf Hf O O O O Hf O Hf O O Hf O O O Hf Hf O O Hf Hf Hf Hf O Hf Hf O O Hf Gd O O O O La Gd O Gd O O O O O O La La Gd La O", "tags": "10100011111111100111100011000101010111110011101110101110000000100111000011211211212212221111122212121121122211221111222221211221111121222221222111111111111111111111", "positions_angstrom": [[2.546, 1.327, 12.913], [4.009, 0.845, 6.034], [8.052, 5.252, 15.991], [4.506, 9.771, 6.149], [3.148, 3.468, 6.501], [2.521, 4.906, 7.098], [4.223, 4.737, 9.724], [9.512, 4.357, 10.253], [8.335, 0.549, 10.803], [8.102, 6.871, 13.32], [8.675, 5.382, 11.263], [4.091, 0.83, 10.748], [3.95, 5.995, 10.792], [7.468, 9.2, 12.43], [8.084, 1.847, 9.901], [4.399, 2.02, 8.394], [7.486, 9.611, 6.34], [4.822, 1.987, 9.938], [1.873, 1.26, 15.616], [4.946, 0.15, 13.103], [2.814, 9.38, 11.875], [7.993, 0.663, 6.199], [10.472, 0.589, 6.584], [8.596, 8.468, 5.926], [3.625, 0.261, 12.221], [6.187, 7.059, 11.693], [9.773, 7.464, 6.482], [3.448, 8.718, 5.438], [9.188, 4.302, 8.611], [2.594, 2.05, 14.384], [3.411, 1.947, 7.097], [6.806, 7.827, 12.996], [0.634, 7.739, 5.592], [9.292, 4.352, 15.331], [2.069, 1.305, 7.755], [0.287, 9.253, 12.824], [1.662, 7.09, 12.759], [7.707, 9.594, 10.877], [7.878, 2.171, 16.523], [9.569, 4.893, 13.789], [2.666, 6.396, 6.39], [0.243, 10.16, 8.979], [8.793, 8.621, 10.146], [8.847, 2.967, 10.748], [8.111, 0.582, 16.539], [9.349, 5.873, 6.409], [6.228, 9.633, 10.145], [1.424, 8.524, 11.962], [0.882, 8.109, 10.453], [8.902, 1.745, 8.477], [6.447, 2.08, 9.902], [9.834, 4.478, 7.123], [5.832, 5.04, 9.686], [8.224, 5.294, 12.832], [0.562, 4.527, 10.641], [1.863, 9.152, 7.278], [10.144, 7.732, 8.059], [6.03, 9.548, 5.568], [9.42, 3.087, 6.318], [0.948, 4.583, 7.272], [9.185, 1.55, 6.877], [3.348, 5.159, 8.455], [5.528, 6.504, 10.389], [7.209, 9.273, 7.903], [2.166, 7.961, 6.164], [4.016, 3.349, 10.508], [10.257, 8.653, 9.421], [5.76, 8.012, 14.157], [1.078, 0.036, 7.639], [4.611, 9.432, 7.747], [5.838, 8.989, 8.701], [5.655, 7.423, 9.09], [3.883, 9.269, 19.843], [5.554, 2.521, 18.953], [1.767, 4.274, 24.51], [6.238, 9.489, 18.806], [0.68, 4.325, 20.873], [4.206, 0.765, 24.56], [2.451, 10.123, 16.61], [8.509, 4.533, 20.124], [1.802, 2.528, 22.553], [4.161, 2.326, 14.706], [1.766, 0.774, 24.506], [7.019, 7.769, 24.511], [0.678, 0.724, 20.938], [5.644, 4.269, 23.037], [0.395, 4.271, 23.034], [8.312, 6.018, 24.134], [0.618, 2.522, 18.71], [7.335, 9.436, 20.492], [3.057, 1.094, 20.017], [4.779, 4.416, 19.064], [5.917, 4.408, 20.87], [4.209, 4.267, 24.561], [5.643, 0.767, 23.038], [9.456, 0.77, 24.562], [5.949, 0.673, 20.935], [1.804, 9.519, 22.552], [5.717, 7.592, 16.871], [9.459, 4.269, 24.56], [1.354, 7.711, 20.361], [3.914, 6.268, 19.654], [9.775, 2.522, 22.744], [0.104, 4.458, 16.276], [3.701, 5.353, 14.647], [8.31, 9.517, 24.136], [9.78, 9.522, 22.747], [4.527, 2.517, 22.747], [4.9, 7.824, 18.787], [6.356, 2.44, 16.108], [7.054, 6.02, 22.551], [9.778, 6.02, 22.741], [3.141, 3.907, 20.108], [7.735, 7.0, 16.947], [5.905, 7.753, 20.878], [2.253, 4.743, 16.033], [8.309, 2.519, 24.137], [4.528, 9.516, 22.744], [7.055, 9.514, 22.553], [7.018, 4.271, 24.507], [1.768, 7.768, 24.504], [4.824, 0.601, 19.196], [1.804, 6.016, 22.548], [1.061, 7.593, 17.818], [8.327, 8.27, 15.707], [4.529, 6.017, 22.744], [0.392, 0.773, 23.037], [3.911, 4.478, 17.175], [9.592, 6.871, 17.858], [8.449, 0.532, 19.959], [2.05, 9.699, 20.424], [1.656, 2.496, 20.387], [9.46, 7.768, 24.557], [4.212, 0.361, 17.292], [0.395, 7.768, 23.032], [5.647, 7.767, 23.037], [3.059, 6.016, 24.133], [3.058, 2.519, 24.135], [4.208, 7.766, 24.561], [2.123, 5.785, 20.402], [3.06, 9.516, 24.135], [7.052, 2.518, 22.554], [7.015, 0.768, 24.507], [7.359, 6.12, 20.503], [9.996, 4.444, 18.542], [8.46, 7.801, 20.315], [8.806, 2.823, 15.325], [8.419, 2.758, 17.966], [3.159, 8.064, 17.557], [2.021, 4.949, 12.277], [4.02, 7.421, 15.446], [0.677, 9.015, 16.339], [7.358, 2.569, 20.27], [1.859, 3.533, 14.32], [6.928, 4.482, 13.294], [1.693, 6.627, 15.95], [3.454, 9.446, 15.112], [1.277, 9.69, 18.576], [1.43, 5.636, 18.495], [10.251, 7.899, 14.5], [5.631, 0.114, 15.214], [5.493, 4.01, 14.918], [9.808, 0.567, 18.162], [6.386, 6.035, 18.715]]}, "structure_after_r2SCAN": {"cell_angstrom": [10.5, 10.5, 30.0], "elements": "O O O Si O Si Si Si O O O O O O Si O Si Si O O O O O O Si O Si O O Si Si Si O Si O O O Si Si O O O O O O O O Si O O O Si O Si O O O O O O Si O Si O Si O Si O Si O Si O O O O O O O Hf O O O O O O Hf Hf Hf O Hf O Hf O O Hf O O O O O O O O O O Hf O O Hf O O O O Hf O Hf Hf O O O O Hf O Hf O O Hf O O O Hf Hf O O Hf Hf Hf Hf O Hf Hf O O Hf Gd O O O O La Gd O Gd O O O O O O La La Gd La O", "tags": "10100011111111100111100011000101010111110011101110101110000000100111000011211211212212221111122212121121122211221111222221211221111121222221222111111111111111111111", "positions_angstrom": [[2.672, 1.013, 12.892], [4.009, 0.845, 6.034], [8.374, 5.05, 15.787], [4.506, 9.771, 6.149], [3.148, 3.468, 6.501], [2.521, 4.906, 7.098], [4.271, 4.721, 9.686], [9.63, 4.297, 10.205], [8.359, 0.552, 10.802], [8.344, 6.787, 13.226], [8.857, 5.408, 11.143], [4.109, 0.785, 10.661], [4.07, 5.958, 10.795], [7.629, 9.144, 12.403], [8.104, 1.852, 9.907], [4.399, 2.02, 8.394], [7.486, 9.611, 6.34], [4.849, 1.974, 9.926], [2.149, 1.039, 15.615], [5.137, -0.078, 12.873], [3.014, 9.163, 11.659], [7.993, 0.663, 6.199], [10.472, 0.589, 6.584], [8.596, 8.468, 5.926], [3.759, 0.053, 12.093], [6.426, 6.947, 11.59], [9.773, 7.464, 6.482], [3.448, 8.718, 5.438], [9.188, 4.302, 8.611], [2.802, 1.798, 14.316], [3.411, 1.947, 7.097], [7.045, 7.714, 12.887], [0.634, 7.739, 5.592], [9.598, 4.172, 15.097], [2.069, 1.305, 7.755], [0.507, 9.154, 12.68], [1.792, 6.931, 12.591], [7.764, 9.587, 10.849], [8.221, 1.949, 16.203], [9.851, 4.792, 13.579], [2.666, 6.396, 6.39], [0.243, 10.16, 8.979], [8.847, 8.609, 10.137], [8.875, 2.968, 10.749], [8.487, 0.364, 16.176], [9.349, 5.873, 6.409], [6.269, 9.611, 10.149], [1.595, 8.37, 11.802], [0.98, 8.019, 10.314], [8.902, 1.745, 8.477], [6.469, 2.078, 9.896], [9.834, 4.478, 7.123], [5.881, 5.001, 9.566], [8.45, 5.221, 12.708], [0.692, 4.353, 10.562], [1.863, 9.152, 7.278], [10.144, 7.732, 8.059], [6.03, 9.548, 5.568], [9.42, 3.087, 6.318], [0.948, 4.583, 7.272], [9.185, 1.55, 6.877], [3.348, 5.159, 8.455], [5.628, 6.444, 10.341], [7.209, 9.273, 7.903], [2.166, 7.961, 6.164], [4.064, 3.346, 10.509], [10.297, 8.639, 9.405], [6.002, 7.876, 14.046], [1.078, 0.036, 7.639], [4.611, 9.432, 7.747], [5.838, 8.989, 8.701], [5.655, 7.423, 9.09], [4.294, 9.01, 19.593], [5.938, 2.24, 18.678], [2.267, 3.996, 24.204], [6.626, 9.18, 18.52], [1.12, 4.049, 20.577], [4.706, 0.487, 24.254], [2.837, 9.865, 16.457], [8.909, 4.263, 19.908], [2.302, 2.249, 22.247], [4.384, 2.087, 14.555], [2.266, 0.496, 24.2], [7.519, 7.49, 24.204], [1.137, 0.465, 20.674], [6.144, 3.99, 22.73], [0.896, 3.992, 22.728], [8.812, 5.739, 23.828], [1.012, 2.253, 18.441], [7.767, 9.158, 20.171], [3.462, 0.814, 19.672], [5.195, 4.139, 18.791], [6.323, 4.139, 20.582], [4.709, 3.989, 24.254], [6.144, 0.488, 22.732], [9.957, 0.492, 24.256], [6.406, 0.377, 20.631], [2.304, 9.24, 22.246], [6.011, 7.247, 16.655], [9.96, 3.991, 24.254], [1.762, 7.426, 20.136], [4.327, 5.983, 19.396], [10.275, 2.244, 22.438], [0.409, 4.253, 16.038], [3.835, 5.112, 14.389], [8.81, 9.238, 23.83], [10.28, 9.244, 22.44], [5.027, 2.238, 22.441], [5.26, 7.552, 18.541], [6.685, 2.189, 15.831], [7.554, 5.741, 22.245], [10.278, 5.741, 22.435], [3.541, 3.633, 19.777], [8.045, 6.75, 16.775], [6.334, 7.473, 20.594], [2.528, 4.546, 15.883], [8.809, 2.241, 23.831], [5.029, 9.238, 22.438], [7.555, 9.235, 22.247], [7.519, 3.993, 24.201], [2.268, 7.489, 24.198], [5.237, 0.32, 18.918], [2.305, 5.737, 22.242], [1.375, 7.346, 17.574], [8.585, 8.086, 15.597], [5.029, 5.738, 22.438], [0.893, 0.494, 22.731], [4.32, 4.292, 16.888], [9.964, 6.593, 17.595], [8.883, 0.2, 19.561], [2.459, 9.434, 20.152], [2.084, 2.218, 20.089], [9.96, 7.489, 24.251], [4.648, 0.057, 17.029], [0.896, 7.49, 22.726], [6.147, 7.488, 22.731], [3.56, 5.738, 23.826], [3.559, 2.24, 23.829], [4.709, 7.488, 24.255], [2.537, 5.508, 20.101], [3.56, 9.237, 23.828], [7.552, 2.239, 22.248], [7.516, 0.489, 24.201], [7.754, 5.838, 20.216], [10.37, 4.195, 18.305], [8.849, 7.509, 19.962], [9.119, 2.644, 15.008], [8.78, 2.517, 17.651], [3.49, 7.834, 17.347], [2.133, 4.737, 12.251], [4.271, 7.182, 15.237], [0.991, 8.832, 16.169], [7.8, 2.263, 19.954], [2.054, 3.264, 14.236], [7.166, 4.405, 13.175], [1.951, 6.426, 15.741], [3.669, 9.226, 14.87], [1.624, 9.409, 18.361], [1.857, 5.374, 18.18], [10.501, 7.787, 14.34], [5.964, -0.121, 14.923], [5.701, 3.814, 14.778], [10.236, 0.319, 17.724], [6.784, 5.722, 18.443]]}, "run_times": ["melt and quench of 2 cells with the learned potential PET-MAD, 64 runs (164 atoms): 2,233 to 5,214 s each on 4 vCPUs (AMD EPYC, Intel Xeon).", "r²SCAN relaxation in VASP, 128 runs (164 atoms): 1,324 to 6,794 s each on 16 vCPUs (AMD EPYC, Intel Xeon).", "HSE06 single point in VASP, 4 runs (164 atoms): 1,535 to 2,508 s each on 16 vCPUs (AMD EPYC)."]}